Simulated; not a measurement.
{"formula": "FeCoPd4", "space_group": "C2/m", "property": "magnetic ground state among collinear orders", "method": {"name": "r²SCAN", "program": "dft", "known_error": "On metals of V to Ni other than oxides and halides in our tests, it told rightly whether a magnet has a net moment or is an antiferromagnet in 82 of 96, made strong magnets' net moments 14% too large on average, and gave moments to 13 of 22 that have no magnetic order. Its competing phases and elements may have used any of our builds. Put on one zero, their energies agreed within 0.13 meV per atom in nine of ten, but about one magnetic run in fifty ended in another state."}, "notes": ["The moments are spins alone, and a site's is that within a sphere whose radius is about 0.4 of its atom's shortest bond.", "A label such as Pd1 counts that element's sites, in the structure's order.", "Moments that are too large can reverse the polarisation's sign, as they do in iron.", "r²SCAN puts the magnetic metals Cr, Fe and Co too low in energy beside many of their compounds, so one that has been made can seem unstable, most of all where that element is among its competing phases.", "In our tests r²SCAN made most magnetic metals' net moments too large, a few by over half. A weak moment can be several times too large, and even a large one may not be real."], "caution": "Some of these results are doubtful; see the notes after them.", "structure": {"cell": {"a": 4.6, "b": 8.316, "c": 4.592, "beta": 107.07}, "sites": [["Fe", "2a", 0, 0, 0], ["Co", "2d", 0, 0.5, 0.5], ["Pd", "4g", 0, 0.339, 0], ["Pd", "4h", 0, 0.1608, 0.5]], "relaxed_in": "r²SCAN", "starting_structure": "a calculated one from the Alexandria database"}, "values": {"magnetic_order": "ferromagnetic", "kind_of_order_is_decided_in_this_method": true, "net_moment_μB_per_formula_unit": 6.54, "magnetisation_T": 0.91, "site_moments_μB": {"Fe": 3.44, "Co": 2.25, "Pd1": 0.27, "Pd2": 0.31}, "spin_polarisation_at_fermi_level_percent": -48, "list_of_orders": [{"order": "parallel spins", "energy_meV_per_magnetic_atom": 0}, {"order": "spins opposed in none of the Co–Fe pairs at 2.73 Å, none at 3.69 Å, half at 4.75 Å and half of the Fe–Fe pairs at 4.76 Å", "energy_meV_per_magnetic_atom": 66}, {"order": "spins opposed in none of the Co–Fe pairs at 2.73 Å, none at 3.69 Å, all at 4.75 Å and all of the Fe–Fe pairs at 4.76 Å", "energy_meV_per_magnetic_atom": 91}, {"order": "spins opposed in all of the Co–Fe pairs at 2.73 Å, none at 3.69 Å, half at 4.75 Å and half of the Fe–Fe pairs at 4.76 Å", "energy_meV_per_magnetic_atom": 162}, {"order": "Co opposed to Fe (spins opposed in all of the Co–Fe pairs at 2.73 Å, all at 3.69 Å, all at 4.75 Å and none of the Fe–Fe pairs at 4.76 Å)", "energy_meV_per_magnetic_atom": 218}]}, "ground_state": {"method": "r²SCAN", "program": "dft", "energy_above_hull_meV_per_atom": 32}, "notes_on_the_results": {"notes": ["By their coarse meshes of k-points, the list's energies can be several meV off.", "The polarisation is averaged over about 0.1 eV, and is negative since it favours the minority spin.", "This is the lowest state found from 12 collinear starts. The list's distances and energies, per Fe or Co atom, are from rougher runs with fewer k-points, on the structure relaxed from parallel spins. With the two compared states relaxed and with the full k-points, the best other state of short period (spins opposed in none of the Co–Fe pairs at 2.73 Å, none at 3.69 Å, all at 4.75 Å and all of Fe–Fe at 4.76 Å) lies 85 meV per Fe or Co atom higher. An order that turns over less often, as with two layers up and two down, or unevenly, as with one spin in four, lies closer to parallel spins, at +66 meV per Fe or Co atom in the rougher runs, but isn't counted as the best other state. The list leaves out further states, from +147 up."]}}